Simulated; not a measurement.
{"formula": "RbSrH2F", "space_group": "P4/mmm", "property": "effective masses", "method": {"name": "r²SCAN without spin–orbit coupling or phonons, as the bare bands' conductivity masses, averaged over each edge's carriers at 300 K", "program": "The DFT code and BoltzTraP2 26.3.1", "known_error": "In our tests against HSE06 with spin–orbit coupling, r²SCAN's mean masses were 8% off for the electrons of 12 semiconductors and 13% off for the holes of nine, which were mostly too light."}, "notes": ["A carrier's mass is the harmonic mean over directions.", "The distance to the next band is the least at one k-point, among the states within 0.1 eV of the edge.", "The remaining notes are on the crystal's structure and ground state.", "The gap in r²SCAN is typically 20 to 30% too narrow, by our tests."], "structure": {"cell": {"a": 4.792, "c": 4.722}, "sites": [["Rb", "1a", 0, 0, 0], ["Sr", "1d", 0.5, 0.5, 0.5], ["H", "2e", 0, 0.5, 0.5], ["F", "1c", 0.5, 0.5, 0]], "relaxed_in": "r²SCAN", "starting_structure": "a calculated one from the Alexandria database"}, "values": {"electron_mass_mₑ": 0.51, "electron_masses_by_direction_mₑ": {"in the ab plane": 0.45, "along c": 0.72}, "electron_density_of_states_mass_mₑ": 0.51, "effective_density_of_conduction_states_at_300_K_per_cm3": 9.3e+18, "conduction_bottom_at": "M", "distance_to_the_next_conduction_band_eV": 2.13, "hole_mass_mₑ": 1.4, "hole_masses_by_direction_mₑ": {"in the ab plane": 1.0, "along c": 4.6}, "hole_density_of_states_mass_mₑ": 2.6, "effective_density_of_valence_states_at_300_K_per_cm3": 1e+20, "valence_top_at": "M", "distance_to_the_next_valence_band_eV": 0.0}, "ground_state": {"method": "r²SCAN", "program": "dft", "energy_above_hull_meV_per_atom": 70, "magnetic_order": "none"}, "notes_on_the_results": {"notes": ["Two bands meet at the valence top, to within 5 meV."]}, "run_times": {"this_property": ["r²SCAN single point with band energies, 6 runs (5 atoms, 5×5×5 k-mesh): from 9 s (bands at 247 k-points) to 14 s (bands at 320 k-points) on 4 vCPUs (Intel Xeon), summing to 64 s.", "BoltzTraP2, band interpolation and Boltzmann transport (5 atoms, 3 bands, 488 irreducible k-points): 21 s on 4 vCPUs (AMD EPYC).", "Together these used 5.7 vCPU-minutes."]}}